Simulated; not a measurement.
{"film": "amorphous In–Ga–Zn oxide (In:Ga:Zn = 1:3:2)", "defect": "one added H", "series": "Added H atoms in amorphous In–Ga–Zn oxide (In:Ga:Zn = 1:3:2), from site to site", "method": "Plane-wave PAW DFT in our DFT code, at the one k-point (¼, ¼, ¼) and at the film's own fixed lattice. r²SCAN found the structures, with the middle of a smooth cutoff at 330 eV in the searches and then at 540 eV. HSE06, DD-PBE0 and HISS are single points at those structures, at 510 eV. DD-PBE0 has 1/ε∞ = 0.294 of exact exchange, by the film's calculated ε∞, and HISS is a double range-separated hybrid. An even number of electrons was relaxed without spin, and then tested for a lower magnetic state in r²SCAN, but in the hybrids only at saddles with a narrow gap. \"HSE06, relaxed\" is no single point, but has each structure converged again in HSE06. At each charge DFT relaxed starting structures about the site, and for a full shell that stayed there a learned potential proposed more. The lowest form at the site was taken, which needn't be the lowest in the cell. Where hops were searched, it then settled, step by step, into any lower minimum that it reaches with its electrons kept, either over less than 0.2 eV or, if that minimum is no hop away, by a way no higher than its lowest hop. Values are for the settled form unless they say otherwise. H was searched throughout one sphere, of radius 3.5 Å about an O, so its forms lie at different places. At +1 it's a hydroxyl. At −1 it was searched as H⁻ on metal, and separately as a hydroxyl beside two electrons that metals trap within 4.2 Å of the H, and a level takes the lower of those in each method unless it says otherwise. That second search mostly began by drawing two metals together as the O between them made way. It had no learned potential, hops or settling, so how fast its form arises is unknown, and charge 0 wasn't started from it. A formation energy has the Fermi level at the conduction edge, counts O from ½O₂ and H from ½H₂ at rest, and has Kumagai and Oba's correction for a charge's images. A level (q/q′) is the Fermi level at which those charges tie. Levels are counted from the same method's conduction edge in the perfect cell, with its atoms at rest, so a negative one is in the gap and a positive one in the band. That edge is at Γ, from a 2×2×2 mesh. Electrons that spread over more than a quarter of the atoms are the band's, and give no value. Atoms' shares and charges, lengths and harmonic wavenumbers are r²SCAN's. A free energy adds the ideal gas and three modes for each atom that comes or goes, and no other change in the film's vibrations or edges. To see whether the glass itself had relaxed, each full shell's form was undone, with any missing O put back in the best of up to 25 holes. A form one hop away wasn't, and may include such a gain. It's the end of one of the lowest few hops, and others may end lower. In, Ga and Zn count as bonded to O within 2.65, 2.35 and 2.5 Å, and to H within 2.45, 2.2 and 2.25. A bond to O is broken or made if it passes that by 0.15 Å on both sides. Coordinates are in Å from the O, the vacant site, the H or the middle of two H.", "film's_making": "The film is modelled by 8 cubic, periodic and stoichiometric cells of 168 atoms, with no surface and no hydrogen of their own. A learned potential cooled each from a melt, at 10 K/ps from 1,900 to 700 K, at no pressure. r²SCAN relaxed the cells to zero pressure, though a cube keeps a shear stress of about 1 GPa, and aged them: it put a vacancy (neutral, and +2) or a proton at each O, or a hydride beside each metal atom, relaxed, undid that and relaxed again, and kept any form that was over 0.04 eV lower with no O–O or metal–metal bond. A wider search can still find lower ones. A sputtered or ALD film isn't made so, and its structure may differ.", "known_errors": "At 34 sites r²SCAN's search was repeated with twice the effort and another seed. Of their 60 forms, 49 kept their energy within 0.05 eV. Seven came out lower, by up to 0.4 eV (about 30% of r²SCAN's gap), and four higher, by up to 0.75. Forms in five compositions were relaxed again in cells eight times as large, in r²SCAN at the lower cutoff and with no new search. Some bare vacancies then gave their electrons to the band, and fell by 0.4 to 1.5 eV (30% of r²SCAN's gap or more), so the small cell can hold forms that a film wouldn't. They were all three neutral ones whose filled level lay within 0.3 eV of the conduction edge, three of 13 from there to 0.7, and seven of nine at +1 within 0.6, but none of 13 deeper forms. With electrons kept at the defect, 39 levels moved by 0.05 eV (root mean square; 4% of that gap), and 81 formation energies by 0.06, but 20 others, in which more than five atoms move over 0.5 Å, by 0.18 (15%). At the same structures, 16 r²SCAN levels differed in VASP by 0.04 eV, and 40 formation energies by 0.07 (root mean squares; 3 and 5% of the gap). From each method's conduction edge, 29 levels lay on average 0.57 eV higher in r²SCAN than in the RPA with G₀W₀'s edge, and 0.40 higher in HSE06 (19 and 14% of G₀W₀'s gap). DD-PBE0's and HISS's differed from the RPA's by 2 and 5% of it (root mean squares), though their gaps are 17% wider. Those tests were made before the hydroxyl was searched at −1. With about twice the starts its energy stayed within 0.05 eV at 17 of 24 sites, fell at six, by up to 0.3 eV (about 25% of r²SCAN's gap), and rose at one, by 0.4. A site then also starts from the whole cell's other minima, which lowered about one in eight, by a median of 0.3 eV and up to 1.2. Others may be missed by as much. In cells eight times as large, 20 forms with two electrons trapped beside one H were relaxed again too. Five of the nine whose filled level lay over r²SCAN's conduction edge or within 0.3 eV of it gave them to the band, but none of 11 deeper ones. With their electrons kept, their levels moved by 0.05 eV (root mean square; 3% of r²SCAN's gap). With the hydroxyl, 13 r²SCAN levels differed in VASP by 0.02 eV (2% of the gap), and 11 lay on average 0.57 eV over the RPA's, HSE06's 0.36 over, DD-PBE0's 0.04 under and HISS's 0.06 over (19, 12, 1 and 2% of G₀W₀'s gap). The correction for images puts its whole charge at the H, which by a model of two point charges lowers its level by about 0.02 eV.", "lab_check": "We found no measured thermodynamic level or formation energy of this defect in an amorphous film, so those and their trends with composition are unchecked. r²SCAN and HSE06 make H a shallow donor in crystalline ZnO, In₂O₃ and β-Ga₂O₃, as H or muonium is observed to be, while DD-PBE0 and HISS put its (+1/−1) level 0.3 eV under β-Ga₂O₃'s conduction edge. In dense amorphous InGaZnO₄ each method makes the lowest H⁺ stabler than the lowest H⁻ up to the conduction edge, in all eight cells, and in HSE06 no neutral atom was stable at any of 58 sites, as measured carriers and muons imply. A hydroxyl beside two trapped electrons, which was searched after that check, is stabler than the cell's lowest H⁺ at the edge in one of them in DD-PBE0 and HISS, and in none in r²SCAN or HSE06. With no bar set, H⁻'s filled level there (at the 50 or so sites where it stood out from the valence band) was on average 27% shallower in HSE06 than a measured state that grows with H but may be OH's, and 3 to 6% deeper in HISS and DD-PBE0. Five of hydrogen's harmonic wavenumbers in crystalline ZnO and In₂O₃ were 5.3% from measured ones in r²SCAN (root mean square, with the stretches' anharmonicity taken out), which just misses our bar of 5%. HSE06's gap of amorphous InGaZnO₄ is 21% under measured ones, and DD-PBE0's and HISS's are 8 to 9% over.", "cell": {"atoms": "In12 Ga36 Zn24 O96", "side_Å": 12.92, "film's_density_g/cm³": 5.48}, "site": "cell 4, site 145, an O that was chosen at random, apart from its cell's others", "cell's_gap_eV": {"r²SCAN": 1.77, "HSE06": 2.94, "DD-PBE0": 4.08, "HISS": 3.84, "HSE06, relaxed": 2.99}, "calculated_static_permittivity_in_the_correction": 11.3, "charges": [{"charge": "+1", "starting_structures": "60, of which 17 went to another place or bonding", "hydrogen_is": "a hydroxyl", "hydrogen": [{"nearest_O_Å": 0.993, "next_O_Å": 1.66, "between_those_O_Å": 2.65, "nearest_O's_metals": "Ga at 1.91 Å (4 O), Ga at 1.95 Å (4 O)", "Bader_charge_e": 0.63}], "from_the_chosen_site_Å": 2.82, "film's_change": {"furthest_move": "O by 0.37 Å"}, "atoms_within_3.5_Å_xyz": "H 0.00 0.00 0.00; O -0.23 -0.92 0.31; O 0.17 1.51 -0.68; Ga 0.41 -2.11 -1.03; Ga 0.63 2.19 1.01; Ga -1.93 -0.96 1.26; O -0.01 1.18 2.38; Ga -1.47 1.74 -1.51; O 2.74 0.07 -0.43; O -2.38 0.15 -1.78; O -2.69 0.72 1.19; O 1.63 -1.59 -2.29; In 2.25 1.79 -1.50; O 2.44 2.26 0.86; Ga 0.23 -0.28 3.44; O -0.95 -2.64 -2.04", "H's_wavenumbers_cm⁻¹": [3139, 1209, 834], "formation_energy_eV": {"r²SCAN": -0.54, "HSE06": -0.33, "DD-PBE0": 0.14, "HISS": -0.01, "HSE06, relaxed": -0.3}, "of_which_the_images'_correction_in_r²SCAN_eV": 0.14}, {"charge": "0", "searched_without": "any start from the hydroxyl beside trapped electrons, which with one electron may be a form too, and the lowest", "starting_structures": "2, of which 2 gave electrons to the conduction band", "no_form": "r²SCAN found none here, and the hybrids weren't tried."}, {"charge": "−1", "searched_as": "H⁻ on metal", "starting_structures": "45, of which 10 went to another place or bonding and 5 gave electrons to the conduction band", "hydrogen_is": "H on metal", "hydrogen": [{"nearest_O_Å": 2.399, "its_metals": "Zn at 1.76 Å (3 O), In at 1.83 Å (5 O)", "Bader_charge_e": -0.45}], "from_the_chosen_site_Å": 2.96, "film's_change": {"furthest_move": "O by 1.13 Å", "move_over_0.5_Å": "2 O and 1 Zn", "bonds_broken": "1 Zn–O", "bonds_made": "1 Ga–O"}, "atoms_within_3.5_Å_xyz": "H 0.00 0.00 0.00; Zn -0.57 -1.64 -0.29; In 0.82 1.17 -1.14; O -2.25 -0.82 0.14; O 2.55 0.28 -0.12; Ga -2.38 0.85 -0.77; O 0.82 -2.39 0.91; O -1.15 1.35 -2.04; Zn 2.13 -0.99 1.62; O 0.12 2.99 -0.27; Zn -2.43 0.09 1.83; O 1.11 -0.53 -2.92; O -0.42 -2.73 -1.92; O 0.81 -0.64 3.23; Zn 2.86 -0.94 -1.65; O -2.85 1.80 0.75", "H's_wavenumbers_cm⁻¹": [1612, 789, 715], "highest_filled_Kohn–Sham_level_with_over_8%_on_H,_where_near_or_over_the_valence_edge_eV": {"r²SCAN": -1.2, "HSE06": -2.15, "DD-PBE0": -3.24, "HISS": -2.95, "HSE06, relaxed": -2.16}, "formation_energy_eV": {"r²SCAN": 1.44, "HSE06": 1.33, "DD-PBE0": 0.9, "HISS": 1.16, "HSE06, relaxed": 1.31}, "of_which_the_images'_correction_in_r²SCAN_eV": 0.13, "a_lower_form_one_hop_away": {"hop": "from H on metal to a hydroxyl", "barrier_in_r²SCAN_eV": 1.07, "formation_energy_eV": {"r²SCAN": 1.01, "HSE06": 0.81, "DD-PBE0": 0.38, "HISS": 0.65, "HSE06, relaxed": 0.78}}, "to_add_for_a_free_energy_eV": {"for its H, against 0.05 bar of H₂": {"100 °C": 0.31}}}, {"charge": "−1", "searched_as": "a hydroxyl beside two trapped electrons", "starting_structures": "95, of which 22 gave electrons to the conduction band, 3 trapped their charge elsewhere in the film and 22 went to another place or bonding", "hydrogen_is": "a hydroxyl", "hydrogen": [{"nearest_O_Å": 0.991, "next_O_Å": 1.69, "between_those_O_Å": 2.67, "nearest_O's_metals": "Ga at 1.90 Å (4 O), Ga at 1.96 Å (4 O)", "Bader_charge_e": 0.63}], "trapped_electrons": {"of_the_highest_filled_level": "In with 3 O has 35% (and gains 0.91 e)"}, "from_the_chosen_site_Å": 2.81, "film's_change": {"furthest_move": "O by 1.39 Å", "move_over_0.5_Å": "4 O, 2 Zn, 1 Ga and 1 In", "bonds_broken": "2 In–O, 1 Ga–O and 1 Zn–O", "bonds_made": "1 Ga–O and 1 Zn–O"}, "atoms_within_3.5_Å_xyz": "H 0.00 0.00 0.00; O -0.21 -0.92 0.28; O 0.22 1.52 -0.70; Ga 0.43 -2.11 -1.05; Ga 0.69 2.18 1.03; Ga -1.90 -1.02 1.29; O -0.10 1.17 2.30; Ga -1.38 1.73 -1.63; O 2.80 0.06 -0.42; O -2.32 0.18 -1.82; O -2.73 0.55 1.10; O 1.63 -1.53 -2.29; In 2.29 1.80 -1.45; Ga 0.17 -0.21 3.44; O 2.51 2.21 0.94; Zn 0.35 -3.00 1.73; O -0.92 -2.65 -2.07", "H's_wavenumbers_cm⁻¹": [3180, 1178, 826], "trapped_electrons'_Kohn–Sham_level_eV": {"r²SCAN": -0.07, "HSE06": -0.56, "DD-PBE0": -1.48, "HISS": -0.93, "HSE06, relaxed": -0.72}, "formation_energy_eV": {"r²SCAN": 0.49, "HSE06": 0.17, "DD-PBE0": -0.27, "HISS": -0.05, "HSE06, relaxed": 0.14}, "of_which_the_images'_correction_in_r²SCAN_eV": 0.08, "relaxed_at_+1,_in_r²SCAN_at_the_lower_cutoff": {"over_the_form_given_at_+1_eV": 0.0, "film's_furthest_atom_from_its_first_place_Å": 0.37}}], "level_(+1/−1)_from_the_conduction_edge_eV": {"r²SCAN": 0.52, "HSE06": 0.25, "DD-PBE0": -0.2, "HISS": -0.02, "HSE06, relaxed": 0.22}, "that_level_with_each_form_at_−1_eV": {"searched as H⁻ on metal": {"r²SCAN": 0.99, "HSE06": 0.83, "DD-PBE0": 0.38, "HISS": 0.59, "HSE06, relaxed": 0.8}, "searched as a hydroxyl beside two trapped electrons": {"r²SCAN": 0.52, "HSE06": 0.25, "DD-PBE0": -0.2, "HISS": -0.02, "HSE06, relaxed": 0.22}}, "that_level_with_the_lower_forms_one_hop_away_eV": {"r²SCAN": 0.52, "HSE06": 0.25, "DD-PBE0": -0.2, "HISS": -0.02, "HSE06, relaxed": 0.22}, "stable_charge_at_the_conduction_edge,_before_any_hop": {"r²SCAN": "+1", "HSE06": "+1", "DD-PBE0": "−1", "HISS": "−1", "HSE06, relaxed": "+1"}, "those_methods_agree_on_it": false, "notes": ["In the second form at −1, in r²SCAN, the highest filled level lies over the conduction edge or within 0.3 eV of it, so in a larger cell the band may take its electrons."], "note_on_the_runs": "A run of rough relaxations has up to four, with the time of all and the steps of the longest.", "run_times": ["rough r²SCAN relaxations of a search, in our DFT code, 32 runs (168 to 169 atoms): 59 to 674 s each on 8 vCPUs (AMD EPYC, Intel Xeon).", "relaxations with a learned potential, and not DFT, 2 runs (169 atoms): 3 to 4 s each on one shared H100.", "r²SCAN relaxation and single point, in our DFT code, 3 runs (169 atoms): 191 to 240 s each on 8 vCPUs (AMD EPYC).", "single points in HSE06, DD-PBE0, HISS, with the search for lower states, in our DFT code, 3 runs (168 to 169 atoms): 49 to 58 s each on one H200.", "HSE06 relaxation and single point, in our DFT code, 3 runs (168 to 169 atoms): 21 to 31 s each on one H200.", "r²SCAN force constants by finite differences, in our DFT code, 3 runs (169 atoms): 193 to 493 s each on 8 vCPUs (AMD EPYC).", "the molecule H₂ in each method, in our DFT code (2 atoms): 68 s on one H200.", "rough r²SCAN relaxations of a search, in our DFT code, 26 runs (168 to 169 atoms): 190 to 2,419 s each on 4 vCPUs (AMD EPYC, Intel Xeon).", "single points in HSE06, DD-PBE0, HISS, with the search for lower states, in our DFT code (169 atoms): 75 s on one H100.", "HSE06 relaxation and single point, in our DFT code (169 atoms): 23 s on one H100.", "rough r²SCAN relaxations of a search, in our DFT code (168 atoms): 7 s on one H200.", "r²SCAN relaxation and single point, in our DFT code (168 atoms): 17 s on one H200.", "single points in r²SCAN, HSE06, DD-PBE0, HISS, with the search for lower states, in our DFT code (168 atoms): 129 s on one H200.", "single points in HSE06, with the search for lower states, in our DFT code (168 atoms): 38 s on one H200."]}